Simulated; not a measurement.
{"formula": "RbKCu4P2", "space_group": "I-4m2", "property": "relaxed structure and formation energy", "method": {"name": "r²SCAN+rVV10", "program": "dft"}, "notes": ["A learned potential took the relaxation's first steps, and DFT finished it. No distortion of lower symmetry was looked for, except any that an order of spins or orbitals brings, so the crystal may be unstable against one.", "The hull is built from a list of measured and predicted phases of these elements, in the same method. Most of those were relaxed by a learned potential and then loosely by DFT, which in a few left the potential's cell as it was.", "In our tests the cohesive energies of 22 transition metals missed by 0.4 eV per atom on average, and a compound carries its elements' errors in proportion.", "A label such as P1 counts that element's sites, in the structure's order.", "The formation energy is relative to bcc Rb, bcc K, fcc Cu and black P (measured enthalpies usually start from red P or else from white P, which lies higher).", "Our list of phases has no other structure of this formula, so none was compared."], "caution": "Some of these results are doubtful; see the notes after them.", "values": {"formation_energy_eV_per_atom": -0.196, "energy_above_hull_meV_per_atom": 115, "cohesive_energy_eV_per_atom": 3.37, "band_gap_eV": 0.82, "gap_is_direct": true, "least_direct_gap_eV": 0.82, "density_g_per_cm3": 3.84, "volume_Å3_per_atom": 23.84, "magnetic_order": "none", "dimensions_of_bonding": 3, "is_polar": false, "nearest_neighbours_Å": {"Cu–P": 2.18, "K–Cu": 3.39, "Rb–Cu": 3.41}, "neighbours": {"Rb": "8 Cu at 3.41 Å, 4 P at 3.69 Å and 4 K at 4.37 Å [4 more P at 4.37 Å]", "K": "8 Cu at 3.39 Å, 4 P at 3.69 Å and 4 Rb at 4.37 Å [4 more P at 4.37 Å]", "Cu": "2 P at 2.18 and 2.19 Å (179° apart), 2 Cu at 2.58 and 2.63 Å, 2 K at 3.39 Å and 2 Rb at 3.41 Å", "P1": "4 Cu at 2.19 Å and 4 Rb at 3.69 Å", "P2": "4 Cu at 2.18 Å and 4 K at 3.69 Å"}, "lowest_mixture_of_other_formulas": [{"formula": "RbK2Cu3P2", "space_group": "R-3m", "share_of_atoms": 0.5, "formation_energy_eV_per_atom": -0.41, "structure_is_from": "OQMD"}, {"formula": "RbCu8P4", "space_group": "I4/m", "share_of_atoms": 0.271, "formation_energy_eV_per_atom": -0.208, "structure_is_by_analogy": true}, {"formula": "RbCu2P", "space_group": "Pmma", "share_of_atoms": 0.167, "formation_energy_eV_per_atom": -0.297, "structure_is_from": "our own calculations"}, {"formula": "Cu", "share_of_atoms": 0.062}], "energy_above_that_mixture_meV_per_atom": 115}, "structure": {"cell": {"a": 5.217, "c": 14.019}, "sites": [["Rb", "2a", 0, 0, 0], ["K", "2c", 0, 0.5, 0.25], ["Cu", "8i", 0.2477, 0, 0.3741], ["P", "2b", 0, 0, 0.5], ["P", "2d", 0, 0.5, 0.75]], "relaxed_in": "r²SCAN+rVV10", "before_relaxation": {"source": "a calculated one from the Open Quantum Materials Database", "space_group": "I-4m2", "cell": {"a": 5.38, "c": 13.91}, "sites": [["Rb", "2a", 0, 0, 0], ["K", "2c", 0, 0.5, 0.25], ["Cu", "8i", 0.2473, 0, 0.3741], ["P", "2b", 0, 0, 0.5], ["P", "2d", 0, 0.5, 0.75]]}}, "notes_on_the_results": {"notes": ["No moments survive from a start with parallel spins.", "The band gap is direct, at Γ.", "At its size, the gap in r²SCAN+rVV10 is typically 20 to 40% too narrow, by our tests, and can be under half the real one."], "on_the_method": {"known_error": "On compounds with a large volume per atom in our tests, it missed measured formation enthalpies by 0.06 eV per atom and volumes by 1.7% on average. Its competing phases and elements may have used any of our builds. Put on one zero, their energies agreed within 0.13 meV per atom in nine of ten, but about one magnetic run in fifty ended in another state."}}, "run_times": {"relaxation_and_ground_state": ["The learned potential PET-MAD, first guess at the structure, which DFT may not use (8 atoms): 9 s on 4 vCPUs (AMD EPYC).", "r²SCAN+rVV10 single point, 3 runs (8 atoms): from 12 s (200 k-points) to 23 s (75 k-points, spin-polarised) on 4 vCPUs (Intel Xeon), summing to 49 s.", "r²SCAN+rVV10 relaxation (8 atoms, 100 k-points, 4 steps): 12 s on 4 vCPUs (Intel Xeon).", "r²SCAN+rVV10 single point with band energies, 4 runs (8 atoms, 147 k-points): from 12 s (bands at 5 k-points) to 23 s (bands at 13 k-points) on 4 vCPUs (Intel Xeon), summing to 76 s.", "Together these used 9.7 vCPU-minutes."]}}